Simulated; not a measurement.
{"formula": "C16H12N2NiO5", "space_group": "P-1", "property": "refractive index and optical absorption", "method": {"name": "r²SCAN+rVV10 by independent particles, moved to HSE06's gap, without excitons, local fields, phonons or spin–orbit coupling", "program": "dft", "known_error": "We have no test on magnets, and in our tests on 54 other crystals with direct gaps over 1.2 eV, it missed the refractive index measured below the gap by 3% on average."}, "notes": ["In a magnet one shift for all transitions is crude, and those within an ion's own shell, which colour many such crystals, are missing. Local fields would lower the index and the absorption most for light polarised perpendicular to its chains.", "The onsets share the error of HSE06's gap. In our tests on 44 magnetic insulators of 3d metals, HSE06 missed the measured gap, mostly an edge of absorption, by 0.7 eV on average, and was usually too wide.", "Coordinates of k are in the reciprocal axes of the conventional cell.", "The remaining notes are on the crystal's structure and ground state.", "Without a U, the gap in r²SCAN+rVV10 of a compound with moments on an open d shell can be several times too narrow.", "r²SCAN+rVV10 can choose the wrong magnetic order, or give one to a crystal that really has none."], "caution": "The crystal's structure or ground state is in some doubt; see the notes after the results.", "values": {"refractive_index_at_long_wavelengths": 1.78, "electronic_permittivity": 3.18, "refractive_index_at_589_nm": 1.84, "refractive_index_at_589_nm_by_polarisation": {"at 34° from a": 1.57, "at 33° from b": 1.92, "at 41° from c": 1.99}, "birefringence_at_long_wavelengths": 0.359, "birefringence_at_589_nm": 0.413, "abbe_number": 20, "onset_of_direct_absorption_at_1_per_μm_eV": 4.01, "onset_above_band_gap_eV": 0.45, "onset_of_direct_absorption_at_10_per_μm_eV": 4.48, "direct_absorption_at_589_nm_per_μm": 0, "efficiency_of_an_ideal_solar_cell_0.5_μm_thick_by_direct_absorption_percent": 0.3}, "structure": {"cell": {"a": 7.72, "b": 9.632, "c": 11.163, "alpha": 69.11, "beta": 70.83, "gamma": 91.36}, "sites": [["N", "2i", 0.0239, 0.184, 0.0713], ["N", "2i", 0.1465, 0.9531, 0.6577], ["H", "2i", 0.0155, 0.5672, 0.7372], ["H", "2i", 0.0404, 0.3363, 0.449], ["H", "2i", 0.0632, 0.3606, 0.8894], ["H", "2i", 0.1148, 0.4463, 0.1123], ["H", "2i", 0.1961, 0.6665, 0.3321], ["H", "2i", 0.281, 0.208, 0.3345], ["H", "2i", 0.3073, 0.2644, 0.7473], ["H", "2i", 0.3396, 0.9611, 0.4773], ["H", "2i", 0.3602, 0.7975, 0.0807], ["H", "2i", 0.4017, 0.0174, 0.8607], ["H", "2i", 0.3748, 0.3704, 0.5051], ["H", "2i", 0.3796, 0.3512, 0.0349], ["Ni", "2i", 0.1638, 0.7502, 0.7892], ["C", "2i", 0.0268, 0.8389, 0.3505], ["C", "2i", 0.0168, 0.0216, 0.7206], ["C", "2i", 0.0761, 0.0528, 0.1342], ["C", "2i", 0.0707, 0.2291, 0.5069], ["C", "2i", 0.1071, 0.2558, 0.9366], ["C", "2i", 0.1653, 0.7745, 0.2757], ["C", "2i", 0.2131, 0.9875, 0.0626], ["C", "2i", 0.2024, 0.1585, 0.4438], ["C", "2i", 0.2369, 0.0201, 0.5231], ["C", "2i", 0.255, 0.8462, 0.1375], ["C", "2i", 0.2461, 0.2005, 0.857], ["C", "2i", 0.2986, 0.0658, 0.9195], ["C", "2i", 0.3231, 0.5906, 0.6053], ["C", "2i", 0.37, 0.647, 0.9136], ["C", "2i", 0.4977, 0.5572, 0.5206], ["C", "2i", 0.4941, 0.4252, 0.0276], ["O", "2i", 0.0568, 0.3757, 0.2085], ["O", "2i", 0.1709, 0.51, 0.6386], ["O", "2i", 0.2179, 0.5683, 0.9378], ["O", "2i", 0.345, 0.7012, 0.6386], ["O", "2i", 0.4064, 0.7849, 0.8375]], "relaxed_in": "r²SCAN+rVV10", "starting_structure": "a measured one from the Crystallography Open Database"}, "ground_state": {"method": "r²SCAN+rVV10", "program": "dft", "energy_above_hull_meV_per_atom": 184, "magnetic_order": "antiferromagnetic", "kind_of_order_is_decided_in_this_method": false}, "notes_on_the_results": {"notes": ["Every transition is moved up by 1.53 eV, which makes the least direct gap 3.57 eV, as in HSE06. That is also its band gap, to within 0.02 eV.", "The transition across r²SCAN+rVV10's least direct gap, at the zone-boundary point k = (0.5, −0.5, 0), is forbidden or nearly so: its Kane energy 2|p|²/m is under 0.01 eV. The first transition at that point whose mean Kane energy is 1 eV or more lies 1.64 eV higher.", "Direct absorption that is under 1 per μm, but can still matter in a thick piece, begins at the least direct gap of 3.57 eV.", "Some polarisation reaches 1 per μm at 4.00 eV, and at 4.10 eV all of them do, a spread of 0.10 eV. The first polarisation lies at 45° from a and the last at 44° from a, 78° apart.", "Up to 11 eV, the mean ε₂, smoothed by 0.1 eV, has peaks of 4.9 at 5.5 eV, 1.2 at 8.0 eV and 1.3 at 9.3 eV.", "The remaining notes are on the crystal's structure and ground state.", "Its volume ends 6% smaller than in the measured structure from which it began. The calculation leaves out thermal and zero-point expansion.", "The magnetic order is undecided, since the lowest states are too close to rank with confidence.", "The gap depends on the order: in r²SCAN+rVV10 and on the same k-points, another state, with a net moment of 2.0 μB per formula unit, has a gap that is 0.08 eV narrower."]}, "run_times": {"this_property": ["HSE06 single point with band energies (72 atoms, 12 k-points, bands at 6 k-points, spin-polarised): 1.8 min on 32 vCPUs (AMD EPYC).", "r²SCAN+rVV10 single point with independent-particle optics (72 atoms, 64 k-points, 318 bands, k·p interpolation between the k-points, spin-polarised): 8.7 min on 16 vCPUs (AMD EPYC).", "r²SCAN+rVV10 single point with independent-particle optics (72 atoms, 64 k-points, 1 k-point for the optics, 103 empty bands, spin-polarised): 7.4 min on 16 vCPUs (AMD EPYC).", "Together these used 5.3 vCPU-hours."]}}